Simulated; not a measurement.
{"formula": "CsRbSeO3", "space_group": "P-3m1", "property": "electric field gradients and quadrupole couplings", "method": {"name": "r²SCAN", "program": "dft", "known_error": "In our tests on 74 crystals, 83 quadrupole couplings of various elements lay typically 10% from the measured ones, and within 25% four times in five, though small ones can be far off."}, "notes": ["The gradients are for atoms at rest. Vzz is the tensor's principal value of largest size. A coupling is the size of eQVzz/h, for the isotope's tabulated quadrupole moment Q (Stone, IAEA, INDC(NDS)-0833, 2021). A site's number counts its element's sites in the structure's order.", "The remaining notes are on the crystal's structure and ground state.", "The gap in r²SCAN is typically 20 to 30% too narrow, by our tests."], "values": {"sites": {"Cs": {"Vzz_1e21_V_per_m2": 3.43, "asymmetry": 0.0, "isotope": "133Cs", "quadrupole_coupling_size_MHz": 0.285, "highest_NQR_line_MHz": 0.061}, "Rb1": {"Vzz_1e21_V_per_m2": -2.1, "asymmetry": 0.0, "Vzz_axis": "along c", "isotope": "87Rb", "quadrupole_coupling_size_MHz": 6.79, "highest_NQR_line_MHz": 3.4}, "Rb2": {"Vzz_1e21_V_per_m2": -3.45, "asymmetry": 0.0, "Vzz_axis": "along c", "isotope": "87Rb", "quadrupole_coupling_size_MHz": 11.1, "highest_NQR_line_MHz": 5.57}, "Se": {"Vzz_1e21_V_per_m2": -32.5, "asymmetry": 0.0}, "O": {"Vzz_1e21_V_per_m2": 13.4, "asymmetry": 0.07, "isotope": "17O", "quadrupole_coupling_size_MHz": 8.32, "highest_NQR_line_MHz": 2.49}}}, "structure": {"cell": {"a": 6.433, "c": 7.61}, "sites": [["Cs", "2d", "1/3", "2/3", 0.156], ["Rb", "1a", 0, 0, 0], ["Rb", "1b", 0, 0, 0.5], ["Se", "2d", "1/3", "2/3", 0.6721], ["O", "6i", 0.1952, 0.8048, 0.7662]], "relaxed_in": "r²SCAN", "starting_structure": "a calculated one from the Open Quantum Materials Database"}, "ground_state": {"method": "r²SCAN", "program": "dft", "energy_above_hull_meV_per_atom": 0, "magnetic_order": "none"}, "notes_on_the_results": {"notes": ["The remaining notes are on the crystal's structure and ground state.", "The crystal's relaxation began in space group P321 with 12 atoms in the primitive cell, and ended within 0.03 Å of the higher symmetry of space group P-3m1."]}, "run_times": {"this_property": ["r²SCAN single point with electric field gradients (12 atoms, 144 k-points): 12 s on 4 vCPUs (Intel Xeon)."]}}